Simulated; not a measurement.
{"formula": "MnNi3", "space_group": "P6_3/mmc", "property": "relaxed structure and formation energy", "method": {"name": "r²SCAN", "program": "dft", "known_error": "On magnetic metals in our tests, it missed measured formation enthalpies by 0.08 eV per atom and volumes by 2% on average. Its competing phases and elements may have used any of our builds. Put on one zero, their energies agreed within 0.13 meV per atom in nine of ten, but about one magnetic run in fifty ended in another state."}, "notes": ["A learned potential took the relaxation's first steps, and DFT finished it. No distortion of lower symmetry was looked for, except any that an order of spins or orbitals brings, so the crystal may be unstable against one.", "The hull is built from a list of measured and predicted phases of these elements, in the same method. Most of those were relaxed by a learned potential and then loosely by DFT, which in a few left the potential's cell as it was.", "In our tests the cohesive energies of 22 transition metals missed by 0.4 eV per atom on average, and a compound carries its elements' errors in proportion.", "The states at the Fermi level are averaged over about 0.1 eV.", "The formation energy is relative to antiferromagnetic δ-Mn (lower in r²SCAN than its usual form) and ferromagnetic fcc Ni.", "r²SCAN can give a metal moments that are too large, or that the real one lacks, and can choose the wrong order."], "structure": {"cell": {"a": 5.036, "c": 4.093}, "sites": [["Mn", "2c", "1/3", "2/3", 0.25], ["Ni", "6h", 0.837, 0.674, 0.25]], "relaxed_in": "r²SCAN", "before_relaxation": {"source": "a calculated one from the Alexandria database", "space_group": "P6_3/mmc", "cell": {"a": 5.061, "c": 4.109}, "sites": [["Mn", "2c", "1/3", "2/3", 0.25], ["Ni", "6h", 0.836, 0.672, 0.25]]}}, "values": {"formation_energy_eV_per_atom": -0.171, "energy_above_hull_meV_per_atom": 32, "cohesive_energy_eV_per_atom": 4.47, "band_gap_eV": 0.0, "states_at_fermi_level_per_eV_per_atom": 0.65, "unenhanced_sommerfeld_coefficient_mJ_per_K2_per_mol_of_atoms": 1.52, "density_g_per_cm3": 8.54, "volume_Å3_per_atom": 11.24, "magnetic_order": "ferromagnetic", "kind_of_order_is_decided_in_this_method": true, "net_moment_μB_per_formula_unit": 5.66, "dimensions_of_bonding": 3, "is_polar": false, "nearest_neighbours_Å": {"Ni–Ni": 2.46, "Mn–Ni": 2.52}, "neighbours": {"Mn": "12 Ni (6 at 2.52 and 6 at 2.53 Å) [anticuboctahedron]", "Ni": "8 Ni (2 at 2.46, 4 at 2.49 and 2 at 2.57 Å) and 4 Mn (2 at 2.52 and 2 at 2.53 Å) [anticuboctahedron]"}, "shortest_distances_of_other_pairs_Å": {"Mn–Mn": 3.56}, "lowest_mixture_of_other_formulas": [{"formula": "MnNi5", "space_group": "Cmmm", "share_of_atoms": 0.75, "formation_energy_eV_per_atom": -0.129, "structure_is_from": "Alexandria"}, {"formula": "MnNi", "space_group": "Pm-3m", "share_of_atoms": 0.25, "formation_energy_eV_per_atom": -0.292, "structure_is_from": "the Materials Project"}], "energy_above_that_mixture_meV_per_atom": -1}, "measured": ["Measured on Ni3Mn (ordered fcc, Pm-3m): band gap 0 eV (metallic, no gap).", "Measured on Ni3Mn (Pm-3m): saturation moment per atom 1.015 μB (ordered, annealed 3 weeks at 470 C, extrapolated to infinite field and 0 K, specific magnetization).", "Measured on MnNi3 (Cu3Au type (L1_2), Pm-3m): saturation moment per atom 1.02 μB.", "Measured on Ni3Mn (Cu3Au type, Pm-3m): saturation moment per atom 1.1 μB (0 K, ordered).", "Measured on MnNi3 (Pm-3m): volume 11.60 Å³/atom (diffraction)."], "notes_on_the_results": {"notes": ["The crystal lies 32 meV per atom above another structure of this formula, a measured one (COD 1523338) in space group Pm-3m. That structure has a formation energy of −0.203 eV per atom and 11.2 Å³ per atom, and is listed with 4 atoms in its primitive cell. On its own mesh of k-points, that structure's gap is zero in r²SCAN.", "The relaxed crystal is itself among the listed phases, one built by analogy with a form of MnPd₃."]}, "run_times": {"relaxation_and_ground_state": ["The learned potential PET-OMat, first guess at the structure, which DFT may not use (8 atoms): 10 s on 4 vCPUs (AMD EPYC).", "r²SCAN single point, 8 runs (8 atoms, spin-polarised): from 9 s (150 k-points) to 22 s (1,200 k-points) on 4 vCPUs (AMD EPYC), summing to 1.7 min.", "r²SCAN single point, 6 runs (spin-polarised): from 11 s (16 atoms, 245 k-points, light settings) to 27 s (32 atoms, 108 k-points, light settings) on 16 vCPUs (AMD EPYC), summing to 1.8 min.", "r²SCAN relaxation, 4 runs (spin-polarised): from 9 s (16 atoms, 320 k-points, 6 steps) to 19 s (16 atoms, 210 k-points, 5 steps) on 16 vCPUs (AMD EPYC), summing to 59 s.", "r²SCAN single point with band energies (8 atoms, 1,200 k-points, bands at 209 k-points, spin-polarised): 16 s on 16 vCPUs (AMD EPYC).", "Together these used 55 vCPU-minutes."]}}